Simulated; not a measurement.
{"formula": "C19H17NS", "space_group": "P-1", "property": "effective masses", "method": {"name": "r²SCAN+rVV10 without spin–orbit coupling or phonons, as the bare bands' conductivity masses, averaged over each edge's carriers at 300 K", "program": "The DFT code and BoltzTraP2 26.3.1"}, "notes": ["A carrier's mass is the harmonic mean over directions.", "The distance to the next band is the least at one k-point, among the states within 0.1 eV of the edge.", "A density-of-states mass gives the effective density of states at 300 K, and can lie under the conductivity mass where a band isn't parabolic.", "Coordinates of k are in the reciprocal axes of the conventional cell.", "The remaining notes are on the crystal's structure and ground state.", "In a crystal of molecules, the gap in r²SCAN+rVV10 was typically 35 to 45% narrower than by G₀W₀ in our tests."], "caution": "Some of these results are doubtful; see the notes after them.", "values": {"electron_mass_mₑ": 3.0, "electron_masses_by_direction_mₑ": {"at 16° from the normal to the ab plane": 1.7, "at 12° from a": 3.4, "at 11° from the normal to the ac plane": 7.7}, "electron_density_of_states_mass_mₑ": 3.1, "effective_density_of_conduction_states_at_300_K_per_cm3": 1.4e+20, "conduction_bottom_at": "zone-boundary point k = (0.5, 0, 0)", "distance_to_the_next_conduction_band_eV": 0.02, "hole_mass_mₑ": 21, "hole_masses_by_direction_mₑ": {"at 13° from b": 13, "at 23° from [011]": 26, "at 13° from the normal to the bc plane": 37}, "hole_density_of_states_mass_mₑ": 10, "effective_density_of_valence_states_at_300_K_per_cm3": 8.5e+20, "valence_top_at": "zone-boundary point k = (0, 0.5, 0)", "distance_to_the_next_valence_band_eV": 0.0}, "structure": {"cell": {"a": 7.111, "b": 10.383, "c": 10.834, "alpha": 110.22, "beta": 92.97, "gamma": 105.72}, "sites": [["C", "2i", 0.0204, 0.4908, 0.1639], ["C", "2i", 0.0372, 0.3697, 0.0635], ["C", "2i", 0.0919, 0.7661, 0.9579], ["C", "2i", 0.1211, 0.163, 0.7145], ["C", "2i", 0.1223, 0.5218, 0.7532], ["C", "2i", 0.144, 0.384, 0.6508], ["C", "2i", 0.2034, 0.0957, 0.7843], ["C", "2i", 0.2202, 0.3033, 0.7267], ["C", "2i", 0.2326, 0.267, 0.3124], ["C", "2i", 0.2326, 0.7798, 0.8753], ["C", "2i", 0.2466, 0.6588, 0.7726], ["C", "2i", 0.2589, 0.153, 0.2081], ["C", "2i", 0.2888, 0.4184, 0.5564], ["C", "2i", 0.3044, 0.2903, 0.4431], ["C", "2i", 0.3846, 0.1677, 0.8677], ["C", "2i", 0.3965, 0.1938, 0.4612], ["C", "2i", 0.4022, 0.3757, 0.8121], ["C", "2i", 0.414, 0.0823, 0.3503], ["C", "2i", 0.4837, 0.3087, 0.8818], ["H", "2i", 0.0216, 0.8939, 0.3491], ["H", "2i", 0.0625, 0.8198, 0.5404], ["H", "2i", 0.0851, 0.8599, 0.0399], ["H", "2i", 0.1166, 0.5971, 0.1772], ["H", "2i", 0.1483, 0.3811, -0.0002], ["H", "2i", 0.1243, -0.0139, 0.7736], ["H", "2i", 0.1591, 0.3381, 0.2921], ["H", "2i", 0.2067, 0.1357, 0.1057], ["H", "2i", 0.2431, 0.4904, 0.5163], ["H", "2i", 0.3352, 0.8845, 0.8906], ["H", "2i", 0.357, 0.6732, 0.7095], ["H", "2i", 0.3757, 0.6339, 0.0519], ["H", "2i", 0.4357, 0.4774, 0.6166], ["H", "2i", 0.4515, 0.115, 0.9198], ["H", "2i", 0.4578, 0.2064, 0.5598], ["H", "2i", 0.4807, 0.4861, 0.8251], ["H", "2i", 0.4866, 0.0067, 0.3624], ["N", "2i", 0.3482, 0.0612, 0.225], ["S", "2i", 0.107, 0.7126, 0.4465]], "relaxed_in": "r²SCAN+rVV10", "starting_structure": "a measured one from the Crystallography Open Database"}, "ground_state": {"method": "r²SCAN+rVV10", "program": "dft", "energy_above_hull_meV_per_atom": 174, "magnetic_order": "none"}, "notes_on_the_results": {"notes": ["The remaining notes are on the crystal's structure and ground state.", "Its volume ends 6% smaller than in the measured structure from which it began. The calculation leaves out thermal and zero-point expansion."], "on_the_method": {"known_error": "We have no test on crystals of molecules or on bands as narrow as its holes', whose masses depend strongly on the functional, and whose real carriers often hop as small polarons."}}, "run_times": {"this_property": ["r²SCAN+rVV10 single point with band energies, 5 runs (76 atoms, 16 k-points): from 29 s (bands at 42 k-points) to 81 s (bands at 320 k-points) on 16 vCPUs (Intel Xeon), summing to 4.9 min.", "BoltzTraP2, band interpolation and Boltzmann transport (76 atoms, 11 bands, 373 irreducible k-points): 4 s on 4 vCPUs (AMD EPYC).", "Together these used 79 vCPU-minutes."]}}